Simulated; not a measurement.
{"formula": "TcC3O3Cl", "space_group": "I-43m", "property": "refractive index and optical absorption", "method": {"name": "r²SCAN+rVV10 by independent particles, moved to HSE06's gap, without excitons, local fields, phonons or spin–orbit coupling", "program": "dft", "known_error": "In our tests on three crystals of molecules or rare-gas atoms the refractive index was 6 to 9% too high, partly because their relaxed cells are denser than the measured ones."}, "notes": ["The onsets rest on HSE06's gap, which is too narrow in such crystals, and leave out excitons, which lower a real edge and so take back much of that error, or reverse it. In our two tests, that gap lay 0.3 and 0.4 eV above the measured edge of absorption.", "The remaining notes are on the crystal's structure and ground state.", "In a crystal of molecules, the gap in r²SCAN+rVV10 was typically 35 to 45% narrower than by G₀W₀ in our tests."], "structure": {"cell": {"a": 10.113}, "sites": [["Tc", "8c", 0.1349, 0.1349, 0.1349], ["C", "24g", 0.1368, 0.1368, 0.3216], ["O", "24g", 0.1387, 0.1387, 0.435], ["Cl", "8c", 0.382, 0.382, 0.382]], "relaxed_in": "r²SCAN+rVV10", "starting_structure": "a calculated one from the Materials Cloud three-dimensional crystals database, as copied in the data set Massive Atomic Diversity"}, "values": {"refractive_index_at_long_wavelengths": 1.97, "electronic_permittivity": 3.87, "refractive_index_at_589_nm": 2.03, "abbe_number": 22, "onset_of_direct_absorption_at_1_per_μm_eV": 4.24, "onset_above_band_gap_eV": 0.0, "onset_of_direct_absorption_at_10_per_μm_eV": 4.36, "direct_absorption_at_589_nm_per_μm": 0, "efficiency_of_an_ideal_solar_cell_0.5_μm_thick_by_direct_absorption_percent": 0.0}, "ground_state": {"method": "r²SCAN+rVV10", "program": "dft", "energy_above_hull_meV_per_atom": 131, "magnetic_order": "none"}, "notes_on_the_results": {"notes": ["Every transition is moved up by 0.91 eV, which makes the least direct gap 4.24 eV, as in HSE06. That is also its band gap.", "The transition across r²SCAN+rVV10's least direct gap, at H, is weak: its Kane energy 2|p|²/m is 0.14 eV, as a mean over polarisations. Several states lie at each end, and the Kane energy is summed over those at one end. The first transition at that point whose mean Kane energy is 1 eV or more lies 1.11 eV higher.", "Up to 11 eV, the mean ε₂, smoothed by 0.1 eV, has 8 peaks, of which the lowest in energy and the most prominent are 2.5 at 4.6 eV, 5.5 at 5.7 eV, 9.5 at 6.5 eV and 6.8 at 8.2 eV."]}, "run_times": {"this_property": ["HSE06 single point with band energies (32 atoms, 3×3×3 k-mesh, bands at 3 k-points): 54 s on 16 vCPUs (Intel Xeon).", "r²SCAN+rVV10 single point with independent-particle optics (32 atoms, 32 k-points, 230 bands, k·p interpolation between the k-points): 2.0 min on 4 vCPUs (Intel Xeon).", "r²SCAN+rVV10 single point with independent-particle optics (32 atoms, 32 k-points, 1 k-point for the optics, 73 empty bands): 78 s on 4 vCPUs (Intel Xeon).", "Together these used 28 vCPU-minutes."]}}